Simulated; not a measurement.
{"material": "amorphous Si₈₉Ge₁₁ oxide", "family": "silicate glasses and oxynitrides", "design": {"base": "Si", "second": "Ge", "second_percent": 11, "third": null, "third_percent": 0, "fourth": null, "fourth_percent": 0, "nitrogen": 0}, "nominal_atomic_percent": {"Ge": 3.67, "O": 66.67, "Si": 29.67}, "method": "One cell of this glass, which learned potentials quenched from the melt and DFT then relaxed. One cell's values scatter about the glass's. Springs kept the hot anions from pairing. So fast a quench leaves more disorder than a real glass has, and the composition may really crystallise or unmix. VASP then calculated the cells in r²SCAN+rVV10 at one k-point, without spin. A cell counts as relaxed if no force is over 0.15 eV/Å. A learned potential proposes how the ions follow a strain or a field, and directions in which it slides are pinned. That can leave one cell's modulus a fifth too high. The moduli are Voigt's averages, an upper bound. Neighbours are counted within 1.32 times the cation's usual distance to its three nearest anions, and their means are over the cations. The mean bond length averages each kind of bond's median. The formation energy is from the elements' crystals and molecules, whose runs had their own cutoff and k-meshes, with no correction. The electrons' responses are plain r²SCAN's. The spectrum is of independent electrons on a finer mesh, with the empty bands raised by HSE06's shift. Tauc's line is fitted where α is 30,000 to 100,000 per cm, and no gap is given where it ends well below the cells' lowest transitions. The index is at 633 nm, from ε∞ in a finite field, with that spectrum's dispersion.", "check_against_measurements": {"summary": "Against measurements on dense films and bulk glasses of oxides and oxynitrides, this method's mean error, and its root-mean-square error in a change, were: density 1% low and 5% (45 cases); Young's modulus 18% low and 21% (29 cases); index 1% high and 3% (34 cases); dielectric constant κ 3% low and 37% (76 cases); Tauc gap 13% low and 23% (31 cases, and 1 with no value). Over amorphous materials of all sorts, they were 1% high and 2% for 50 bond lengths, and 1% high and 13% for 53 coordination numbers. No formation energy or thermal conductivity was compared.", "properties": {"density": {"bar": "met", "least_change_taken_as_resolved": "12%"}, "Young's modulus": {"bar": "missed, with an error in a change of 21% (23% among films), against a bar of 11% and 64% for predicting no change", "least_change_taken_as_resolved": "26%"}, "refractive index": {"bar": "missed, with an error in a change of 4.1% among films, against a bar of 3.5% and 19% for predicting no change", "least_change_taken_as_resolved": "7%"}, "dielectric constant κ": {"bar": "missed, with an error in a change of 37% (45% among films), against a bar of 15% and 90% for predicting no change", "least_change_taken_as_resolved": "45%"}, "Tauc gap": {"bar": "missed, with an error in a change of 23%, against a bar of 9% and 39% for predicting no change", "least_change_taken_as_resolved": "26%"}, "mean bond length": {"bar": "missed, with an error in a change of 2.7% among films, against a bar of 2% and 22% for predicting no change", "least_change_taken_as_resolved": "4%"}, "mean coordination number": {"bar": "missed, with an error in a change of 13% (15% among films), against a bar of 10% and 69% for predicting no change", "least_change_taken_as_resolved": "17%"}}}, "atoms_in_the_cell": {"Ge": 3, "O": 66, "Si": 30}, "density_g_per_cm3": 2.304, "youngs_modulus_gpa": 60.041, "mean_coordination": 4.0, "mean_bond_length_angstrom": 1.634, "formation_energy_ev_per_atom": -2.873, "bulk_modulus_gpa": 32.239, "shear_modulus_gpa": 25.236, "failures": [], "structure_from_the_learned_potential": {"cubic_cell_side_angstrom": 11.532, "positions_angstrom": {"Ge": [[5.054, 2.751, 7.071], [5.475, 11.133, 10.525], [0.391, 0.45, 5.906]], "O": [[1.344, 0.687, 2.125], [8.8, 0.171, 3.085], [8.549, 9.5, 1.729], [0.148, 11.292, 4.314], [10.84, 6.932, 10.675], [8.162, 6.898, 7.068], [6.686, 11.054, 4.443], [4.543, 6.332, 4.808], [6.637, 10.347, 7.051], [10.382, 4.509, 6.084], [6.444, 8.226, 0.96], [7.232, 2.082, 4.112], [7.769, 8.732, 5.226], [1.691, 9.665, 2.6], [4.734, 10.052, 0.119], [2.074, 0.086, 6.143], [4.213, 10.315, 6.576], [10.642, 5.108, 0.98], [10.51, 4.654, 3.5], [1.987, 2.234, 4.121], [5.503, 1.094, 7.075], [3.47, 2.842, 6.314], [6.992, 8.418, 8.904], [2.872, 7.119, 6.667], [0.884, 7.022, 8.51], [9.143, 10.059, 8.562], [9.544, 6.721, 4.837], [9.189, 4.939, 10.371], [5.193, 3.344, 8.727], [9.381, 0.378, 0.559], [10.912, 10.438, 2.02], [4.041, 7.517, 0.205], [8.868, 10.947, 6.029], [1.887, 9.298, 7.382], [7.674, 2.287, 0.131], [2.543, 4.732, 4.552], [2.798, 9.313, 4.811], [6.472, 0.766, 2.021], [8.759, 2.444, 6.186], [11.407, 2.081, 6.228], [0.146, 4.66, 9.665], [5.607, 3.214, 1.41], [8.694, 6.853, 0.816], [9.618, 2.779, 1.789], [4.23, 5.479, 10.039], [5.328, 1.182, 11.222], [1.878, 6.297, 10.833], [8.594, 8.832, 10.814], [8.158, 4.491, 4.644], [4.462, 3.067, 3.877], [10.207, 2.559, 10.776], [3.266, 7.808, 9.197], [7.142, 10.829, 10.106], [11.168, 11.049, 7.179], [6.299, 3.541, 6.149], [3.077, 2.694, 1.73], [10.013, 3.204, 8.315], [2.519, 7.166, 3.316], [6.488, 5.804, 8.772], [10.06, 8.677, 6.528], [5.568, 7.48, 6.935], [4.036, 5.156, 2.417], [4.238, 8.908, 2.441], [4.698, 10.987, 8.987], [4.391, 5.228, 7.331], [0.62, 3.253, 2.053]], "Si": [[4.357, 6.557, 6.397], [3.106, 3.211, 4.792], [3.375, 6.791, 10.479], [5.096, 4.968, 8.784], [10.174, 3.029, 6.724], [1.737, 2.199, 2.495], [9.773, 6.003, 11.487], [4.329, 3.55, 2.316], [2.683, 10.116, 6.212], [7.288, 0.639, 3.422], [10.71, 3.946, 2.083], [6.818, 7.153, 7.927], [2.841, 8.769, 3.291], [5.262, 11.094, 7.473], [7.588, 3.117, 5.284], [8.044, 8.346, 0.717], [7.965, 9.555, 9.532], [9.651, 5.112, 4.765], [9.393, 10.878, 1.821], [10.263, 3.84, 9.768], [8.893, 7.747, 5.89], [0.552, 6.225, 9.903], [0.681, 10.911, 2.821], [9.239, 1.988, 0.412], [7.441, 10.273, 5.641], [2.192, 7.819, 7.96], [4.883, 8.678, 0.956], [3.39, 5.874, 3.741], [9.828, 10.186, 7.105], [6.275, 1.86, 0.816]]}}, "structure_relaxed_by_dft": {"cubic_cell_side_angstrom": 11.512, "positions_angstrom": {"Ge": [[5.048, 2.746, 7.065], [5.456, 11.118, 10.509], [0.4, 0.46, 5.883]], "O": [[1.318, 0.675, 2.11], [8.795, 0.183, 3.091], [8.501, 9.487, 1.746], [0.139, 11.25, 4.305], [10.804, 6.921, 10.648], [8.171, 6.906, 7.069], [6.672, 11.05, 4.438], [4.54, 6.304, 4.797], [6.638, 10.319, 7.045], [10.357, 4.518, 6.084], [6.423, 8.199, 0.951], [7.209, 2.103, 4.079], [7.775, 8.728, 5.208], [1.688, 9.635, 2.587], [4.721, 10.039, 0.132], [2.084, 0.098, 6.113], [4.218, 10.298, 6.55], [10.622, 5.087, 0.968], [10.491, 4.641, 3.496], [1.976, 2.206, 4.115], [5.521, 1.092, 7.05], [3.453, 2.815, 6.321], [6.982, 8.414, 8.906], [2.872, 7.107, 6.647], [0.875, 7.015, 8.484], [9.134, 10.058, 8.558], [9.55, 6.73, 4.826], [9.158, 4.923, 10.346], [5.208, 3.331, 8.723], [9.353, 0.368, 0.56], [10.88, 10.393, 2.014], [4.013, 7.505, 0.215], [8.86, 10.949, 6.021], [1.887, 9.294, 7.37], [7.66, 2.287, 0.11], [2.529, 4.707, 4.556], [2.795, 9.292, 4.802], [6.475, 0.756, 1.999], [8.738, 2.451, 6.151], [11.387, 2.094, 6.193], [0.134, 4.653, 9.629], [5.61, 3.21, 1.418], [8.673, 6.834, 0.825], [9.598, 2.765, 1.789], [4.229, 5.463, 10.037], [5.303, 1.193, 11.198], [1.862, 6.28, 10.807], [8.591, 8.824, 10.814], [8.137, 4.513, 4.633], [4.449, 3.048, 3.88], [10.197, 2.551, 10.758], [3.265, 7.786, 9.175], [7.129, 10.82, 10.109], [11.159, 11.063, 7.177], [6.274, 3.55, 6.128], [3.083, 2.658, 1.727], [9.984, 3.175, 8.296], [2.501, 7.141, 3.319], [6.491, 5.796, 8.764], [10.064, 8.687, 6.521], [5.569, 7.467, 6.925], [4.017, 5.134, 2.414], [4.236, 8.879, 2.453], [4.689, 10.972, 8.965], [4.391, 5.212, 7.326], [0.625, 3.245, 2.047]], "Si": [[4.359, 6.541, 6.386], [3.09, 3.184, 4.797], [3.363, 6.773, 10.463], [5.1, 4.954, 8.782], [10.149, 3.028, 6.703], [1.732, 2.18, 2.486], [9.745, 5.986, 11.465], [4.323, 3.531, 2.316], [2.685, 10.103, 6.194], [7.277, 0.65, 3.412], [10.693, 3.933, 2.08], [6.817, 7.15, 7.923], [2.831, 8.74, 3.288], [5.263, 11.073, 7.454], [7.563, 3.132, 5.258], [8.021, 8.326, 0.727], [7.96, 9.55, 9.532], [9.637, 5.12, 4.757], [9.366, 10.853, 1.826], [10.237, 3.826, 9.742], [8.899, 7.751, 5.884], [0.539, 6.218, 9.873], [0.671, 10.872, 2.807], [9.221, 1.98, 0.407], [7.436, 10.266, 5.63], [2.188, 7.809, 7.938], [4.865, 8.658, 0.961], [3.375, 5.849, 3.74], [9.823, 10.193, 7.103], [6.265, 1.861, 0.804]]}}, "run_times": ["melt and quench on the learned potential PET-MAD-S 1.6 (with VASP's single points, to correct its pressure), 6 runs (99 to 102 atoms): 4,852 to 7,692 s each on 4 vCPUs (AMD EPYC).", "r²SCAN+rVV10 relaxation in VASP, 6 runs (99 to 102 atoms): 429 to 1,337 s each on 16 vCPUs (AMD EPYC, Intel Xeon).", "r²SCAN response to a field in VASP, 4 runs (99 to 102 atoms): 747 to 2,047 s each on 16 vCPUs (AMD EPYC, Intel Xeon).", "r²SCAN+rVV10 force constants in VASP, 4 runs (99 to 102 atoms): 870 to 1,333 s each on 16 vCPUs (AMD EPYC, Intel Xeon).", "r²SCAN+rVV10 elastic constants in VASP, 6 runs (99 to 102 atoms): 1,480 to 2,246 s each on 16 vCPUs (AMD EPYC, Intel Xeon).", "HSE06 levels in VASP, 4 runs (99 to 102 atoms): 151 to 197 s each on 16 vCPUs (AMD EPYC, Intel Xeon).", "r²SCAN optical spectrum in VASP, 4 runs (99 to 102 atoms): 364 to 738 s each on 16 vCPUs (AMD EPYC, Intel Xeon).", "r²SCAN response to a field in VASP (again, by damped steps, as the Born charges had missed their sum rule), 2 runs (99 to 102 atoms): 1,596 to 3,075 s each on 16 vCPUs (AMD EPYC)."]}